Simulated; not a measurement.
{"formula": "Cs3SbO3", "space_group": "P2_13", "property": "orbital make-up of the electronic states", "method": {"name": "r²SCAN+rVV10, with Löwdin's projections of the states", "program": "our DFT code", "known_error": "In our tests on 61 crystals, our DFT code and VASP agreed within 0.05 eV on a centre and 1 point on a share nine times in ten, but another choice of orbitals often changes a share by 10 to 60% of itself, and typically moves a centre by 0.1 eV, or by 0.3 for an early metal's d and 0.7 for a metal's p."}, "notes": ["Our DFT code projects the states on free atoms' orbitals, made orthogonal by Löwdin's method, and our own script averages over energy, so counts and shares are approximate.", "A shell's centre is the mean energy of the middle 80% of its filled states, over all its element's atoms, and its marks are the means around their 10% and 90% points. Its count includes its share of the bonds, so a formally empty shell has one too.", "What a shell has below the lowest energy that is counted, as in the 2s bands of N, O and F, is left out, so its count can be short.", "Energies are from the valence-band top, and states are counted down to −12 eV, or −17 for Cs 5p and Sb 5s. A shell may have gaps between its marks, so its centre is a mean and needn't be a level. Weight in a distant band can pull a mark far out, and the centre too.", "The shares of the highest filled and the lowest empty state are means over any states that are degenerate with them. Those within 0.3 eV can differ, since a flatter band nearby can outweigh that state.", "The empty d shell of Cs isn't projected on, so the other atoms' shares take in part of that weight.", "These states are calculated without spin–orbit coupling, which would split Cs 5p and Sb 5p.", "The remaining notes are on the crystal's structure and ground state.", "The gap in r²SCAN+rVV10 is typically 20 to 30% too narrow, by our tests."], "caution": "Some of these results are doubtful; see the notes after them.", "values": {"filled_shells": {"Cs 5p": {"electrons_per_atom": 5.9, "centre_eV": -7.8, "lower_mark_eV": -8.6, "upper_mark_eV": -7.1}, "Sb 5s": {"electrons_per_atom": 1.2, "centre_eV": -6.13, "lower_mark_eV": -8.0, "upper_mark_eV": -0.5}, "Sb 5p": {"electrons_per_atom": 1.8, "centre_eV": -2.62, "lower_mark_eV": -4.4, "upper_mark_eV": -0.3}, "O 2p": {"electrons_per_atom": 5.2, "centre_eV": -1.57, "lower_mark_eV": -4.2, "upper_mark_eV": -0.5}}, "shares_within_0.3_eV_of_the_valence_band_top_percent": {"O 2p": 65, "Sb 5p": 14, "Sb 5s": 9, "the rest": 12}, "shares_within_0.3_eV_of_the_conduction_band_bottom_percent": {"Sb 5p": 29, "O 2p": 13, "the rest": 58}, "shares_of_the_highest_filled_state_percent": {"O 2p": 64, "Sb 5p": 15, "Sb 5s": 10, "the rest": 12}, "shares_of_the_lowest_empty_state_percent": {"Sb 5p": 26, "O 2p": 12, "the rest": 62}}, "structure": {"cell": {"a": 9.078}, "sites": [["Cs", "4a", 0.02, 0.02, 0.02], ["Cs", "4a", 0.2736, 0.2736, 0.2736], ["Cs", "4a", 0.7779, 0.7779, 0.7779], ["Sb", "4a", 0.5046, 0.5046, 0.5046], ["O", "12b", 0.0057, 0.2062, 0.4595]], "relaxed_in": "r²SCAN+rVV10", "starting_structure": "a measured one from the Crystallography Open Database"}, "ground_state": {"method": "r²SCAN+rVV10", "program": "our DFT code", "energy_above_hull_meV_per_atom": 0, "magnetic_order": "none"}, "notes_on_the_results": {"notes": ["The highest energy at which Cs 5p holds most of the states is −7.20 eV, and the next band begins 0.35 eV above that.", "The rest of the states lies in shells that aren't named, such as most elements' outer s, or in no orbital, as between the atoms. At the conduction-band bottom it is so large that the named shells are a poor description. Most metals' empty p shells aren't projected on, so their neighbours' counts and shares take in part of that weight.", "The remaining notes are on the crystal's structure and ground state.", "Learned potentials relaxed some other structures of this formula and put them higher, and DFT didn't calculate them, so one may still be lower."]}, "run_times": {"this_property": ["Our DFT code, r²SCAN+rVV10 single point with density of states (28 atoms, 3×3×3 k-mesh, 6×6×6 k-mesh for the density of states): 74 s on 16 vCPUs (AMD EPYC)."]}}